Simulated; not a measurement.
{"formula": "BaPt2P2", "space_group": "P4/nmm", "property": "electric field gradients and quadrupole couplings", "method": {"name": "r²SCAN", "program": "dft", "known_error": "In our tests on 74 crystals, 83 quadrupole couplings of various elements lay typically 10% from the measured ones, and within 25% four times in five, though small ones can be far off."}, "notes": ["The gradients are for atoms at rest. Vzz is the tensor's principal value of largest size. A coupling is the size of eQVzz/h, for the isotope's tabulated quadrupole moment Q (Stone, IAEA, INDC(NDS)-0833, 2021). A site's number counts its element's sites in the structure's order.", "Spin–orbit coupling is left out, which can move the gradients at and beside Pt. In our tests it moved some heavy elements' by next to nothing, and Bi's in Bi₂Se₃ by over half."], "caution": "Some of these results are doubtful; see the notes after them.", "values": {"sites": {"Ba": {"Vzz_1e21_V_per_m2": -5.32, "asymmetry": 0.0, "Vzz_axis": "along c (along its bonds to P and Pt)", "isotope": "137Ba", "quadrupole_coupling_size_MHz": 30.3, "highest_NQR_line_MHz": 15.2}, "Pt1": {"Vzz_1e21_V_per_m2": null}, "Pt2": {"Vzz_1e21_V_per_m2": null}, "P1": {"Vzz_1e21_V_per_m2": -4.34, "asymmetry": 0.0}, "P2": {"Vzz_1e21_V_per_m2": -0.29, "asymmetry": 0.0}}}, "structure": {"origin_choice": 2, "cell": {"a": 4.449, "c": 10.446}, "sites": [["Ba", "2c", 0.25, 0.25, 0.2558], ["Pt", "2a", 0.75, 0.25, 0], ["Pt", "2c", 0.25, 0.25, 0.5804], ["P", "2b", 0.75, 0.25, 0.5], ["P", "2c", 0.25, 0.25, 0.8994]], "relaxed_in": "r²SCAN", "starting_structure": "a guess, made by putting other elements into a known structure and scaling its cell"}, "ground_state": {"method": "r²SCAN", "program": "dft", "energy_above_hull_meV_per_atom": 163, "magnetic_order": "none"}, "notes_on_the_results": {"notes": ["In 10²¹ V/m², Vzz comes out as +7.59 (asymmetry 0.00) at Pt1 and +25.5 (asymmetry 0.00) at Pt2. That isn't given as a value, since it's what is left of large parts that cancel, on which our codes have disagreed.", "At P1 and P2, a coarser mesh of k-points may change the gradient by up to a quarter, or by 0.04 × 10²¹ V/m² where it is small.", "The remaining notes are on the crystal's structure and ground state.", "The crystal's relaxation moved far from the starting structure."]}, "run_times": {"this_property": ["r²SCAN single point with electric field gradients, 2 runs (10 atoms): 8 s (968 k-points) and 15 s (1,960 k-points) on 16 vCPUs (AMD EPYC)."]}}